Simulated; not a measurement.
{"formula": "RaCuFeF7", "space_group": "C2", "property": "magnetic ordering temperature, exchange couplings and magnons", "method": {"name": "r²SCAN+U (U = 3 eV on Cu and 2.5 eV on Fe) fit to collinear orders' energies, with a classical Monte Carlo", "program": "The DFT code and UppASD 6.0.2", "known_error": "On oxides and fluorides with a U it was mostly too low, and came within a quarter of the measured ordering temperature for 7 of 9 in our first test but only 1 of 11 in a second, where it gave 0.1 to 2 times the measured one, and it was far too high for a ferromagnetic iodide."}, "notes": ["The couplings are from the energies of collinear orders, with the relaxed crystal held. 23 runs were made, in cells of up to 40 atoms. The k-meshes have 18 to 36 points.", "The Curie–Weiss temperature is much rougher than an ordering temperature, and can have the wrong sign where couplings compete.", "With a U the couplings and magnons may still be too strong. Classical spins order too low, which can hide that in the temperature.", "The values leave out spin–orbit coupling.", "The remaining notes are on the crystal's structure and ground state.", "Nearly all the compounds of Ra from which the hull is built are copies of like elements' compounds, so a missing competing phase is likelier than usual.", "In our tests on five chlorides and bromides, the gap in r²SCAN with a U was up to 1.5 eV too narrow. We have tested no fluoride, whose gap may be several eV too narrow.", "r²SCAN+U can choose the wrong magnetic order, or give one to a crystal that really has none.", "Where Cu is beyond divalent, the gap and the moments can be false: r²SCAN with a U gave both to LaCuO₃, whose films are paramagnetic metals (Wang et al., arXiv:2504.07369, 2025)."], "structure": {"cell": {"a": 10.83, "b": 10.091, "c": 5.702, "beta": 118.8}, "sites": [["Ra", "2a", 0, 0, 0], ["Ra", "2b", 0, 0.3732, 0.5], ["Cu", "4c", 0.1843, 0.5849, 0.1304], ["Fe", "4c", 0.1916, 0.7955, 0.6421], ["F", "2a", 0, 0.5091, 0], ["F", "2b", 0, 0.8759, 0.5], ["F", "4c", 0.1246, 0.7447, 0.2737], ["F", "4c", 0.1267, 0.2311, 0.2561], ["F", "4c", 0.1328, 0.6363, 0.7444], ["F", "4c", 0.1349, 0.143, 0.7613], ["F", "4c", 0.2455, 0.8918, 0.9725], ["F", "4c", 0.2482, 0.963, 0.531]], "relaxed_in": "r²SCAN+U (U = 3 eV on Cu and 2.5 eV on Fe)", "starting_structure": "a guess, made by putting other elements into another crystal's structure, with its cell estimated from like compounds, by learned potentials and a fit to DFT's volumes"}, "values": {"neel_temperature_K": null}, "ground_state": {"method": "r²SCAN+U", "program": "dft", "energy_above_hull_meV_per_atom": 0, "magnetic_order": "antiferromagnetic"}, "notes_on_the_results": {"notes": ["Without a U, this fit gave KCuF₃ five times its measured temperature, so with spins on Cu none of the figures below is given as a value.", "They are fitted to E = −Σ J e·e over pairs of unit vectors, so a positive J favours parallel spins. There are 16 couplings, out to 6.1 Å, which take in those of longer bonds. Of the couplings, 5 are too small to tell from none, and taken as none. The fit misses the energies by 0.05 meV per spin, where those energies span 14 meV per spin. The spins are Cu 1.0 and Fe 5.0 μB, by the orders' net moments.", "The chief couplings in meV, each with the first atom's number of such neighbours and how their spins lie: Cu–Fe −1.5 (1 at 3.21 Å, opposed), −2.9 (1 at 3.53 Å, opposed), −1.8 (1 at 3.58 Å, opposed), −0.26 (1 at 5.28 Å, parallel); Cu–Cu −3.4 (1 at 3.53 Å, opposed), −0.12 (2 at 5.63 Å, parallel), +0.27 (1 at 6.06 Å, opposed); Fe–Fe −11.5 (1 at 3.66 Å, opposed), +0.06 (2 at 5.63 Å, parallel), −0.16 (2 at 5.70 Å, parallel), −0.29 (1 at 5.92 Å, opposed).", "All of one atom's couplings add up to: Cu +8.80, Fe +17.5 meV. In such a sum each counts as positive where it favours this order. In the model, parallel spins lie 14 meV per spin above this order, with the structure held.", "In the model this order is stable against every small turn, so no spiral, canting or other order lies lower.", "In a classical Monte Carlo (UppASD) it orders at 20 K, against 56 K in mean field. The Curie–Weiss temperature is −55 K for these classical spins.", "Magnons, by UppASD's linear spin-wave theory without anisotropy: their band is 17 meV wide, and long waves travel at 1.8 km/s.", "With the same couplings, quantum spins that all had one S would have mean-field and Curie–Weiss temperatures (S + 1)/S times as large as these classical ones. But the model's moments differ in size, and if the real spins do too, no such factor holds."]}, "run_times": {"this_property": ["r²SCAN+U single point, 21 runs (spin-polarised): from 37 s to 2.2 min (both of those: 40 atoms, 18 k-points) on 16 vCPUs, summing to 23 min.", "r²SCAN+U single point, 2 runs (20 atoms, 36 k-points, spin-polarised): 2.1 min each on 4 vCPUs (Intel Xeon).", "UppASD, classical Heisenberg Monte Carlo temperature scan with the model's ground state and spin waves (8 spins and 36 couplings per cell, supercells of some thousands of spins): 34 s on 16 vCPUs (AMD EPYC).", "Together these used 6.7 vCPU-hours."]}}